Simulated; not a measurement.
{"formula": "SiP", "space_group": "Cmc2_1", "property": "electric field gradients and quadrupole couplings", "method": {"name": "r²SCAN+rVV10", "program": "dft", "known_error": "In our tests on 74 crystals, 83 quadrupole couplings of various elements lay typically 10% from the measured ones, and within 25% four times in five, though small ones can be far off."}, "notes": ["The gradients are for atoms at rest. Vzz is the tensor's principal value of largest size. A site's number counts its element's sites in the structure's order.", "The remaining notes are on the crystal's structure and ground state.", "The gap in r²SCAN+rVV10 is typically 20 to 30% too narrow, by our tests."], "structure": {"cell": {"a": 3.518, "b": 20.508, "c": 13.827}, "sites": [["Si", "4a", 0, 0.0599, 0], ["Si", "4a", 0, 0.1707, 0.0416], ["Si", "4a", 0, 0.2021, 0.6129], ["Si", "4a", 0, 0.205, 0.4438], ["Si", "4a", 0, 0.4326, 0.9288], ["Si", "4a", 0, 0.4356, 0.0981], ["P", "4a", 0, 0.0004, 0.6401], ["P", "4a", 0, 0.1138, 0.3521], ["P", "4a", 0, 0.2311, 0.9018], ["P", "4a", 0, 0.3106, 0.6423], ["P", "4a", 0, 0.3444, 0.1897], ["P", "4a", 0, 0.4589, 0.3993]], "relaxed_in": "r²SCAN+rVV10", "starting_structure": "a measured one from the Crystallography Open Database"}, "values": {"sites": {"Si1": {"Vzz_1e21_V_per_m2": -2.1, "asymmetry": 0.12}, "Si2": {"Vzz_1e21_V_per_m2": -2.09, "asymmetry": 0.1}, "Si3": {"Vzz_1e21_V_per_m2": -1.96, "asymmetry": 0.02}, "Si4": {"Vzz_1e21_V_per_m2": -1.82, "asymmetry": 0.06}, "Si5": {"Vzz_1e21_V_per_m2": -1.94, "asymmetry": 0.01}, "Si6": {"Vzz_1e21_V_per_m2": -1.84, "asymmetry": 0.07}, "P1": {"Vzz_1e21_V_per_m2": -4.59, "asymmetry": 0.24, "Vzz_axis": "at 59° to its shortest bond (to Si)"}, "P2": {"Vzz_1e21_V_per_m2": -5.03, "asymmetry": 0.03, "Vzz_axis": "at 60° to its shortest bond (to Si)"}, "P3": {"Vzz_1e21_V_per_m2": -4.72, "asymmetry": 0.23, "Vzz_axis": "at 59° to its shortest bond (to Si)"}, "P4": {"Vzz_1e21_V_per_m2": -4.37, "asymmetry": 0.14, "Vzz_axis": "at 51° to its shortest bond (to Si)"}, "P5": {"Vzz_1e21_V_per_m2": -5.0, "asymmetry": 0.03, "Vzz_axis": "at 60° to its shortest bond (to Si)"}, "P6": {"Vzz_1e21_V_per_m2": -4.44, "asymmetry": 0.14, "Vzz_axis": "at 52° to its shortest bond (to Si)"}}}, "ground_state": {"method": "r²SCAN+rVV10", "program": "dft", "energy_above_hull_meV_per_atom": 0, "magnetic_order": "none"}, "notes_on_the_results": {"notes": ["By Löwdin's projections, P2's p orbital along the axis of Vzz holds 1.40 electrons, and the two across it 1.09 each on average; P3's p orbital along the axis of Vzz holds 1.41 electrons, and the two across it 1.11 each on average; P5's p orbital along the axis of Vzz holds 1.41 electrons, and the two across it 1.09 each on average. These counts move charge from anions to cations, so they compare only between sites with like neighbours, and to about 0.03 electron. They can explain a change of tens of percent in a gradient, but no smaller one."]}, "run_times": {"this_property": ["r²SCAN+rVV10 single point with electric field gradients (24 atoms, 135 k-points): 29 s on 16 vCPUs (AMD EPYC).", "r²SCAN+rVV10 single point (24 atoms, 135 k-points): 39 s on 16 vCPUs (AMD EPYC).", "Together these used 18 vCPU-minutes."]}}